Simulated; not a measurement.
{"formula": "LiTb2CuO2Se2", "space_group": "P-4m2", "property": "relaxed structure and formation energy", "method": {"name": "r²SCAN", "program": "our DFT code", "known_error": "On compounds of trivalent lanthanides with 4f in the core in our tests, it missed measured volumes by 1.5% and five formation enthalpies by 0.1 eV per atom on average. Its competing phases and elements may have used any of our builds. Put on one zero, their energies agreed within 0.13 meV per atom in nine of ten, but about one magnetic run in fifty ended in another state."}, "notes": ["A learned potential took the relaxation's first steps, and DFT finished it. No distortion of lower symmetry was looked for, except any that an order of spins or orbitals brings, so the crystal may be unstable against one.", "The hull is built from a list of measured and predicted phases of these elements, in the same method. Most of those were relaxed by a learned potential and then loosely by DFT, which in a few left the potential's cell as it was.", "A label such as O1 counts that element's sites, in the structure's order.", "Our list of phases has no other structure of this formula, so none was compared.", "Tb is calculated as trivalent, with its 4f electrons held in the core, so their moment and levels are left out. Its PAW file is pslibrary's, regenerated with an added f projector that was set by agreement with VASP.", "Holding 4f in the core leaves false steps in formation energy from one lanthanide to the next. In our tests against measurement, and relative to La₂O₃, the sesquioxides in plain r²SCAN are bound too weakly by 0.4 eV for each Pr, 0.25 for Nd and 0.1 for Sm, and too strongly by up to 0.1 for Tb to Er and 0.2 for Tm. Gd's and Lu's, with 4f in the valence, are 0.15 and 0.2 too weak on that scale. The steps are smaller in alloys. The energy above the hull mostly cancels these steps. A frozen 4f shell overstates the lanthanides' contraction. In our r²SCAN tests against measured cells, insulators' volumes were typically 2% too large with Pr or Nd and 1 to 2% too small with Dy to Tm, against 0.5% too large with Y, La or Lu. Tb's filled 4f level can really lie above the anions' bands, and narrow the gap greatly. Tb₂O₃'s measured optical gap is 3.8 eV (quoted by Gillen et al., arXiv:1208.0503), while in our test HSE06 gave 5.1 with Tb's 4f shell frozen.", "r²SCAN puts Cu's and Ag's filled d levels too high, so such a compound's gap is typically 0.6 to 1.1 eV too narrow, and can close."], "values": {"formation_energy_eV_per_atom": -2.447, "energy_above_hull_meV_per_atom": 4, "band_gap_eV": 2.35, "gap_is_direct": true, "least_direct_gap_eV": 2.35, "density_g_per_cm3": 7.23, "volume_Å3_per_atom": 16.59, "magnetic_order_without_4f_moments": "none", "dimensions_of_bonding": 3, "is_polar": false, "nearest_neighbours_Å": {"Tb–O": 2.25, "Cu–Se": 2.49, "Li–Se": 2.49}, "neighbours": {"Li": "4 Se at 2.49 Å and 4 Cu at 2.76 Å [LiSe₄ tetrahedron, angles 103 to 113°]", "Tb": "4 O at 2.25 Å and 4 Se at 3.24 Å [1 more Se at 3.93 Å]", "Cu": "4 Se at 2.49 Å and 4 Li at 2.76 Å [CuSe₄ tetrahedron, angles 103 to 113°]", "O1": "4 Tb at 2.25 Å", "O2": "4 Tb at 2.25 Å", "Se": "2 Li at 2.49 Å, 2 Cu at 2.49 Å and 4 Tb at 3.24 Å"}, "shortest_distances_of_other_pairs_Å": {"Tb–Tb": 3.55, "Li–Tb": 3.78, "Tb–Cu": 3.78, "Li–Li": 3.9, "Cu–Cu": 3.9}, "lowest_mixture_of_other_formulas": [{"formula": "Tb2O2Se", "space_group": "P-3m1", "share_of_atoms": 0.625, "formation_energy_eV_per_atom": -3.445, "structure_is_from": "the Materials Project"}, {"formula": "Li2Se", "space_group": "Fm-3m", "share_of_atoms": 0.188, "formation_energy_eV_per_atom": -1.429, "structure_is_from": "the Materials Project"}, {"formula": "Cu3Se2", "space_group": "P-42_1m", "share_of_atoms": 0.156, "formation_energy_eV_per_atom": -0.191, "structure_is_from": "the Materials Project"}, {"formula": "Cu", "share_of_atoms": 0.031}], "energy_above_that_mixture_meV_per_atom": 4}, "structure": {"cell": {"a": 3.9, "c": 8.727}, "sites": [["Li", "1a", 0, 0, 0], ["Tb", "2g", 0, 0.5, 0.3717], ["Cu", "1b", 0.5, 0.5, 0], ["O", "1c", 0.5, 0.5, 0.5], ["O", "1d", 0, 0, 0.5], ["Se", "2g", 0, 0.5, 0.8226]], "relaxed_in": "r²SCAN", "before_relaxation": {"source": "a calculated one from the Open Quantum Materials Database", "space_group": "P-4m2", "cell": {"a": 3.905, "c": 8.696}, "sites": [["Li", "1a", 0, 0, 0], ["Tb", "2g", 0, 0.5, 0.3705], ["Cu", "1b", 0.5, 0.5, 0], ["O", "1c", 0.5, 0.5, 0.5], ["O", "1d", 0, 0, 0.5], ["Se", "2g", 0, 0.5, 0.8203]]}}, "notes_on_the_results": {"notes": ["Through its 4 Se, Li shares edges with 4 Tb and 4 Cu, and corners with 4 Li (Li–Se–Li 103°) and 8 Tb. Through its 4 O and 4 Se, Tb shares faces with 4 Tb, edges with 2 Li, 4 Tb and 2 Cu, and corners with 4 Li, 4 Tb and 4 Cu. Through its 4 Se, Cu shares edges with 4 Li and 4 Tb, and corners with 8 Tb and 4 Cu (Cu–Se–Cu 103°).", "The formation energy is relative to bcc Li, hcp Tb (taken without spin, though weak 5d moments would lower that metal by about 20 meV per atom in r²SCAN with 4f frozen), fcc Cu, O₂ molecules and trigonal Se.", "No moments survive from a start with parallel spins.", "The band gap is direct, at Γ."]}, "run_times": {"relaxation_and_ground_state": ["The learned potential PET-OMat, first guess at the structure, which DFT may not use (8 atoms): 9 s on 4 vCPUs (AMD EPYC).", "Our DFT code, r²SCAN single point, 2 runs (8 atoms): 17 s (72 k-points, spin-polarised) and 19 s (294 k-points) on 4 vCPUs (Intel Xeon).", "Our DFT code, r²SCAN relaxation (8 atoms, 72 k-points, 7 steps): 27 s on 4 vCPUs (Intel Xeon).", "Our DFT code, r²SCAN single point with band energies, 2 runs (8 atoms, 64 k-points): 10 s (bands at 3 k-points) and 22 s (bands at 63 k-points) on 4 vCPUs (Intel Xeon).", "Together these used 6.9 vCPU-minutes."]}}